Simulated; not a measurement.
{"formula": "DyRu2Si2", "space_group": "I4/mmm", "property": "dilute substitutional solute", "of": {"solute": "Y"}, "method": {"name": "r²SCAN supercell, relaxed in a fixed cell and corrected for its strain", "program": "our DFT code", "known_error": "In pure non-magnetic metals, plain r²SCAN missed 22 measured heats of solution by 0.13 eV on average and up to 0.5, 32 changes of volume by 0.6 Å³ and up to 3.8, with transition metals' the worst, and 18 bindings with a vacancy by 0.07 eV and up to 0.2, and all three heats at saturation were 0.3 to 0.7 eV too high; no compound was checked."}, "notes": ["One atom of Y took the place of one of Dy or Ru or Si in a supercell of 50 atoms that repeats every 9.3 Å, and the atoms were relaxed in the fixed cell. Each of three unlike sites was calculated.", "No site between the atoms was calculated. Each cell was relaxed again after the Y had been pushed 0.3 Å off its place, so that no symmetry could hold it. That gained no more than 0.02 eV. A lower form may still have been missed. Zero-point motion and the entropy of vibrations are left out. The 4f electrons of Dy are held in the core, so their moments are left out, and their number can't change.", "The remaining notes are on the crystal's structure and ground state.", "Dy is calculated as trivalent, with its 4f electrons held in the core, so their moment and levels are left out. Its PAW file is pslibrary's, regenerated with an added f projector that was set by agreement with VASP."], "structure": {"cell": {"a": 4.162, "c": 9.508}, "sites": [["Dy", "2a", 0, 0, 0], ["Ru", "4d", 0, 0.5, 0.25], ["Si", "4e", 0, 0, 0.3675]], "relaxed_in": "r²SCAN", "starting_structure": "a measured one from the Crystallography Open Database"}, "values": {"replaces": "Dy", "heat_of_solution_from_its_element_eV": -2.21, "chemical_potential_of_the_replaced_atom_for_that_heat_from_its_element_eV": -2.26, "heat_of_solution_at_saturation_eV": 0.0, "change_of_volume_Å3_per_solute_atom": 0.3}, "ground_state": {"method": "r²SCAN", "program": "our DFT code", "energy_above_hull_meV_per_atom": 0, "magnetic_order_without_4f_moments": "none"}, "notes_on_the_results": {"notes": ["Its heat of solution on Dy is −2.21 eV, counted from hcp Y (space group P6_3/mmc, ferromagnetic in r²SCAN, unlike the real metal; the moments lower that metal by about 40 meV per Y atom), so dissolving it gives off heat. That is for the growth of the host that favours the solute most, with a chemical potential, counted from the element at 0 K, of −2.26 eV for Dy, in equilibrium with solid RuSi from the Materials Project. The heat would be 1.93 eV on Ru and 2.03 eV on Si, in the growth that favours each. So those differences needn't be site preferences. The Y prefers the site of Dy to that of Si by 4.84 eV where the host is grown poorest in Dy, the site of Dy to that of Ru by 3.16 eV where it is poorest in Ru, and the site of Dy to that of Si by 2.49 eV where it is poorest in Si. At saturation the heat on Dy is 0.00 eV, with chemical potentials, counted from the elements at 0 K, of −2.21 eV for Y and −2.26 eV for Dy, in equilibrium with solid YRu₂Si₂ from the Materials Project. With little or no cost even then, it may dissolve far beyond the dilute limit, or form a compound that isn't listed.", "With the Y on Dy, relaxing moves the nearest atoms: 8 Ru by under 0.01 Å; 10 Si by under 0.01 Å. The Y stays on the site, and as nearest neighbours has 8 Ru at 3.16 Å and 10 Si at 3.20 to 3.50 Å. By the cell's stress and the host's bulk modulus, each atom of Y would swell the crystal by 0.3 Å³, or 2% of a mean atom's volume. This state has no moments, and no run started with one on the solute.", "On Ru the Y would change the volume by +14.1 Å³, and has 4 Si at 2.65 Å and 4 Ru at 2.92 Å. On Si it would change the volume by +14.1 Å³, and has 4 Ru at 2.61 Å and 1 Si at 2.67 Å."]}, "run_times": {"this_property": ["Choice of a supercell: 2 s on 16 vCPUs (Intel Xeon).", "Our DFT code, r²SCAN single point, 9 runs: from 16 s (5 atoms, 2,450 k-points) to 7.6 min (50 atoms, 245 k-points) on 16 vCPUs, summing to 22 min.", "Our DFT code, r²SCAN relaxation in a fixed cell, 9 runs (50 atoms, 3×3×3 k-mesh): from 18 s (2 steps) to 77 s (6 steps) on 16 vCPUs, summing to 6.8 min.", "Together these used 7.7 vCPU-hours.", "Its runs, timed or not, include those on the perfect crystal, but not any shared ones behind its elements' energies and its competing phases."]}}